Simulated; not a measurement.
{"material": "amorphous Hf₄₉La₂₁Zr₁₇Al₁₃ oxynitride with 6% N", "nominal_atomic_percent": {"Al": 4.68, "Hf": 17.65, "La": 7.56, "N": 3.84, "O": 60.15, "Zr": 6.12}, "how_its_cells_were_made": "The learned potential PET-MAD-S 1.6 cooled 6 melts of about 99 atoms (starting temperature 4100 to 4500 K) at 89 to 99 K/ps, with its pressure corrected to DFT's, to 45% of their starting temperature, and then to 300 K in a few ps. VASP, in r²SCAN+rVV10 without spin, then relaxed each glass's atoms and volume at 0 K. Springs kept the hot anions from pairing. So fast a quench leaves more disorder than a real glass has, and the composition may really crystallise or unmix.", "cell": "Number 1 of 6. One cell's values scatter about the glass's.", "atoms_in_the_cell": {"Al": 5, "Hf": 18, "La": 7, "N": 4, "O": 60, "Zr": 6}, "structure": {"method": "A learned potential's quench, last relaxed in r²SCAN+rVV10 by our DFT code.", "cubic_cell_side_angstrom": 10.909, "positions_angstrom": {"Al": [[6.04, 4.17, 6.47], [8.26, 4.87, 4.03], [5.77, 1.54, 5.03], [5.98, 4.16, 9.1], [8.76, 4.35, 7.3]], "Hf": [[6.75, 1.36, 8.63], [9.15, 1.7, 3.47], [1.18, 0.73, 10.7], [0.84, 10.24, 4.45], [6.5, 10.42, 3.24], [0.94, 4.2, 7.87], [5.89, 7.31, 2.46], [8.57, 10.34, 6.02], [3.51, 5.25, 4.42], [0.35, 6.39, 5.29], [3.65, 9.82, 0.58], [9.6, 7.46, 7.73], [0.41, 8.01, 10.69], [5.46, 6.87, 10.43], [3.9, 9.17, 5.18], [0.99, 9.46, 7.83], [9.24, 3.1, 10.31], [0.09, 4.81, 1.99]], "La": [[9.26, 7.95, 2.97], [3.2, 6.8, 7.67], [1.11, 3.07, 4.72], [8.65, 10.35, 0.22], [3.34, 1.29, 7.94], [6.41, 2.89, 1.35], [6.88, 7.13, 5.79]], "N": [[9.96, 3.28, 8.41], [1.37, 2.47, 7.0], [9.62, 4.72, 0.56], [10.61, 10.28, 6.25]], "O": [[10.41, 4.91, 6.51], [7.2, 8.96, 2.01], [2.04, 5.08, 6.16], [1.8, 8.21, 9.19], [4.49, 8.19, 9.27], [9.25, 7.93, 0.49], [2.64, 9.37, 3.55], [9.9, 1.92, 5.36], [0.79, 0.38, 8.66], [7.85, 9.24, 4.51], [5.45, 8.54, 3.98], [7.82, 0.75, 2.15], [3.27, 3.35, 3.82], [8.36, 5.91, 8.08], [7.19, 3.36, 7.81], [7.4, 4.38, 10.17], [10.15, 10.72, 3.39], [10.14, 9.02, 8.87], [7.69, 1.8, 10.43], [10.42, 6.53, 9.45], [9.36, 7.24, 5.68], [6.74, 10.47, 9.75], [10.64, 2.89, 2.8], [6.83, 6.32, 0.95], [4.79, 0.08, 4.72], [2.06, 2.42, 9.81], [3.12, 10.75, 9.83], [1.5, 5.59, 3.65], [0.68, 7.49, 6.98], [2.99, 7.26, 5.11], [4.84, 4.95, 10.41], [2.39, 5.01, 9.01], [5.14, 2.55, 9.23], [5.21, 2.63, 6.22], [0.15, 9.95, 0.24], [7.04, 7.6, 9.51], [4.87, 8.14, 0.92], [10.33, 1.61, 0.14], [2.4, 0.43, 1.38], [7.37, 6.35, 3.57], [2.26, 8.42, 0.96], [0.42, 6.91, 1.65], [5.44, 5.27, 7.82], [7.96, 3.39, 3.17], [5.27, 5.28, 5.25], [5.52, 0.12, 7.59], [1.81, 4.48, 1.08], [2.51, 9.93, 6.5], [8.43, 0.78, 7.59], [5.04, 8.33, 6.7], [7.43, 0.84, 4.85], [9.89, 5.5, 3.73], [0.49, 8.15, 4.07], [1.95, 0.98, 4.12], [7.76, 4.61, 5.74], [4.09, 2.66, 1.21], [4.01, 6.37, 2.77], [7.86, 8.86, 7.26], [4.89, 10.75, 1.92], [5.58, 1.94, 3.33]], "Zr": [[6.04, 9.16, 8.39], [2.12, 7.51, 2.78], [3.09, 3.85, 10.71], [10.5, 1.45, 7.32], [8.56, 6.19, 10.43], [3.6, 1.43, 2.82]]}}, "density": {"method": "The volume that VASP's r²SCAN+rVV10 gave after the learned potential's quench.", "known_error": "It was 4% from the measured density (root mean square) in 45 oxide glasses and dense films.", "g_per_cm3": 7.52}, "thermal_conductivity": {"method": "Calculated by the harmonic theory of Allen and Feldman, in r²SCAN+rVV10 without spin, by our plane-wave PAW DFT code. That relaxed the cell's atoms again at its volume, to 0.003 eV/Å, and found its force constants by perturbation theory, at 500 eV and Γ. They were interpolated to 4×4×4 wavevectors, with the long-ranged forces of the Born charges. A mode's diffusivity sums its couplings to the others by the heat flux, and we gave that sum's delta function a Gaussian's standard deviation of 1.1 meV, which is four spacings of the lower half of the modes. The modes have Bose–Einstein statistics, and the structure is frozen at every temperature. Anharmonicity, the long free paths of sound waves, any electrons' heat and a film's interfaces are left out.", "known_error": "It usually reads low, and it failed its check on films. For about 55 bulk oxide glasses at room temperature, it gave a median 0.8 of the measured value, and 0.65 to 1.1 for eight in ten. About a quarter of those were measured as diffusivities, which we multiplied by our own heat capacities. For 19 oxide and nitride films the median was 0.8 too, but that range was 0.5 to 1.6, and it predicted the changes between one laboratory's films no better than assuming none. In–Zn and In–Ga–Zn oxides read 0.45 to 0.75, and no oxide of Hf or Zr could be checked. Other temperatures are nearly unchecked, and the cold values can be much lower still, as Si₃N₄'s was at 100 K.", "at_300_k_w_per_m_k": 0.79, "along_x_y_and_z_at_300_k_w_per_m_k": [0.795, 0.788, 0.786], "by_temperature_w_per_m_k": {"100 K": 0.385, "150 K": 0.536, "200 K": 0.649, "250 K": 0.731, "300 K": 0.79, "400 K": 0.862, "500 K": 0.902, "600 K": 0.926}}, "dielectric_response": {"method": "Perturbation theory in r²SCAN+rVV10 by our DFT code, on a shifted 2×2×2 mesh, with the ions' part from the harmonic modes at Γ. One soft mode can dominate that part in a cell.", "known_error": "These weren't themselves checked against measurements. In 356 oxide cells both constants were a median 2% above those of a method in VASP, whose static constant erred by about 25% against measured oxides. That one was 1.6 to 1.8 times too high for five of nine films with much La or Zr, and only 0.4 to 0.6 of the four highest measured constants, those of Nb₂O₅, SrTa₂O₆, LaLuO₃ and a bismuth borate.", "electronic_dielectric_constant": 4.41, "static_dielectric_constant": 20.4, "mean_born_charges_e": {"Al": 2.95, "Hf": 4.84, "La": 4.23, "N": -3.07, "O": -2.5, "Zr": 5.09}}, "run_times": ["r²SCAN+rVV10 relaxation, perturbation theory with a field and Allen–Feldman sums in our DFT code (100 atoms): 710 s on 16 vCPUs (AMD EPYC)."]}